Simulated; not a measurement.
{"formula": "Mg4ZnSe5", "space_group": "R3m", "property": "point defect", "of": {"defect": "Se vacancy", "site": ["Se", "3a", 0, 0, 0.7514]}, "method": {"name": "r²SCAN+rVV10 supercell at one k-point, searched from several starting structures in PBEsol, corrected for its size, and set against HSE06's band edges", "program": "VASP 6.6.1, with our DFT code for the band edges and the permittivity, and pydefect 0.10.1 for the correction", "known_error": "Seven anion vacancies' levels were 0.6 eV from measured ones on average; formation energies were 0.5 eV off for Schottky and Frenkel pairs, nearly all in halides, and a like calculation of neutral oxygen vacancies was 0.8 eV off."}, "notes": ["The remaining notes are on the crystal's structure and ground state.", "The gap in r²SCAN+rVV10 is typically 20 to 30% too narrow, by our tests."], "caution": "Some of these results are doubtful; see the notes after them.", "structure": {"cell": {"a": 4.146, "c": 50.966}, "sites": [["Mg", "3a", 0, 0, 0], ["Mg", "3a", 0, 0, 0.1979], ["Mg", "3a", 0, 0, 0.4011], ["Mg", "3a", 0, 0, 0.5989], ["Zn", "3a", 0, 0, 0.7994], ["Se", "3a", 0, 0, 0.1475], ["Se", "3a", 0, 0, 0.3508], ["Se", "3a", 0, 0, 0.5486], ["Se", "3a", 0, 0, 0.7514], ["Se", "3a", 0, 0, 0.9497]], "relaxed_in": "r²SCAN+rVV10", "starting_structure": "a calculated one from the Alexandria database"}, "values": {"host_band_gap_eV": 3.05, "stable_charges": [2, 0], "transition_levels": [{"charges": "+2/0", "above_valence_band_eV": 1.54, "below_conduction_band_eV": 1.51}], "formation_energy_with_fermi_level_at_valence_band_top_eV": {"+2": -0.62, "+1": 1.03, "0": 2.46, "-1": 5.64, "-2": 9.36}, "formation_energy_with_fermi_level_in_mid_gap_eV": 2.42, "growth_for_these_energies": {"favours_the_defect": "most", "chemical_potentials_from_elements_at_0_K_eV": {"Se": -1.66}, "in_equilibrium_with": ["the phases into which the crystal would decompose, in its place", "elemental Zn", "solid ZnSe from the Materials Project"]}, "opposite_growth": {"chemical_potentials_from_elements_at_0_K_eV": {"Se": -0.07}, "in_equilibrium_with": ["the phases into which the crystal would decompose, in its place", "solid MgSe from the Materials Project", "solid MgSe₂ from the Materials Project"], "adds_to_formation_energy_eV": 1.59}, "capture_of_a_carrier": {"charge_before": 1, "captures": "electron", "zero_phonon_line_eV": 1.61, "relaxation_energy_eV": 1.09, "mean_phonon_energy_meV": 19, "huang_rhys_factor": 57.5, "classical_barrier_to_nonradiative_capture_eV": 0.06, "emission_peak_if_radiative_eV": null, "emission_width_at_300_K_eV": null}}, "ground_state": {"method": "r²SCAN+rVV10", "program": "our DFT code", "energy_above_hull_meV_per_atom": 30, "magnetic_order": "none"}, "notes_on_the_results": {"notes": ["Charges from +2 to −2 were calculated, in a supercell of 70 atoms whose images lie 11.0 Å apart. There, at one mean-value k-point, away from Γ, VASP relaxed 15 defect structures with PBEsol, and then, with r²SCAN+rVV10, the best at each charge that the defect held. A relaxation stops, often at its first step in the second functional, once it is predicted to gain under 4 meV more in the first or 8 meV in the second, and that gain is counted. One that runs out of steps may have up to 50 meV left. The size correction (after Kumagai and Oba) uses a static permittivity of 7.0 to 7.3 by axis. Of three sites it is on the one that is lowest at a charge of +2, by 0.20 and 0.20 eV in PBEsol. Its other charges were started only there, and on another site its levels may differ. Of the five sites that Se has, only three were calculated.", "Aligned by the mean electrostatic potential, HSE06's valence-band top lies 0.35 eV below r²SCAN+rVV10's, and its conduction-band bottom 0.17 eV above r²SCAN+rVV10's, whose gap is 2.53 eV with the supercell's settings. Unless it is said below, a deep level stays put while those edges move, so its depth changes by that edge's shift.", "The level (+2/0) takes more than one electron at once (negative U), and there the charge +1 lies 0.11 eV higher. No negative state was found to be stable in the gap (though the crossing (0/−1) lies only 0.13 eV inside the conduction band).", "At a charge of +2, its nearest Zn (at first 2.45 Å away) moves about 0.6 Å outwards, and its 3 nearest Mg (at first 2.55 Å away) move about 0.6 Å outwards. At a charge of 0, its nearest Zn (at first 2.45 Å away) moves about 0.65 Å inwards, and its 3 nearest Mg (at first 2.55 Å away) move about 0.25 Å inwards.", "These energies put the crystal 30 meV per atom above its competing phases of other formulas, which is within the functional's error, so it is taken as level with them, which narrows the chemical potentials' range or fixes them.", "At a charge of +1 the defect can capture an electron from the conduction-band bottom, which frees 1.61 eV. The atoms then move, by 9.8 amu^½ Å in mass-weighted distance, and give 1.09 eV to phonons, so the emission peaks at 0.52 eV. Of that relaxation, 0.11 eV is the correction for the cell's size, mostly for the ions' polarisation beyond it. The motion and its forces are only those within the cell. By the forces that set off that motion, the phonons' mean energy is 19 meV, and so the Huang–Rhys factor is 58. That makes the band 0.34 eV wide at half its height in the cold, and 0.57 eV at 300 K. The two states' parabolas cross 0.06 eV up, which is the classical barrier to capture without light. Any error in HSE06's gap passes into these energies. This capture is at the level (+1/0), 1.43 eV above the valence-band top and 1.61 eV below the conduction-band bottom. That isn't among the levels above, since the state at a charge of +1 misses being stable by 0.11 eV where it comes nearest. In that state, with one unpaired electron, its nearest Zn (at first 2.45 Å away) moves about 0.4 Å outwards, and its 3 nearest Mg (at first 2.55 Å away) move about 0.05 Å inwards. Stiff modes rule the phonons' mean energy, so the Huang–Rhys factor is a lower bound. By these energies so much of what the capture frees goes to phonons that it would hardly give light, so its peak and width are only for information. In our tests in GaN, this method's emission peaks were 0.15 to 0.9 eV too low.", "With the Fermi level less than 0.31 eV above the valence-band top its energy is below zero, so it would form until it had pushed the Fermi level back.", "HSE06 often makes so wide a gap too narrow, by a few tenths of an eV or, in the widest, by over 2 eV, so levels may lie further from one edge or both than is given, and one just inside the true gap may be missed. The edges' error also passes into the formation energies of charged states, and of those with a shallow or localised carrier."]}, "run_times": {"this_property": ["Our DFT code, r²SCAN single point, 2 runs (10 atoms): 6 s (49 k-points) and 10 s (196 k-points) on 4 vCPUs (AMD EPYC 9R45).", "Our DFT code, r²SCAN single point with band energies, 3 runs (10 atoms): from 6 s (49 k-points, bands at 3 k-points) to 13 s (49 k-points, bands at 28 k-points) on 4 vCPUs, summing to 28 s.", "Our DFT code, HSE06 single point (10 atoms, 49 k-points): 31 s on 16 vCPUs (Intel Xeon).", "Our DFT code, r²SCAN DFPT Γ-point phonons, permittivity and Born charges with their ground state (10 atoms, 100 k-points, further k-points of its own for the field's response): 3.6 min on 4 vCPUs (Intel Xeon).", "pydefect, finite-size charge corrections, 17 runs: 1 to 3 s each on 4 vCPUs, summing to 29 s.", "Its runs, timed or not, include those on the perfect crystal, and any on an element, but not those behind its hull of competing phases."]}}